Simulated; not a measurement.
{"material": "amorphous Ge₄₄As₂₁Se₃₅", "nominal_atomic_percent": {"As": 21.0, "Ge": 44.0, "Se": 35.0}, "how_its_cells_were_made": "A learned potential (a NEP) cooled 6 melts of about 100 atoms (starting temperature 1200 K) at 0.7 K/ps, under 0.3 GPa, and another, PET-MAD, annealed them. VASP, in r²SCAN+rVV10 without spin, then relaxed each glass's atoms and volume at 0 K. The melts were cooled under a load, which was chosen to bring six trial glasses near their measured densities. So fast a quench leaves more disorder than a real glass has, and the composition may really crystallise or unmix.", "cell": "Number 1 of 6. One cell's values scatter about the glass's.", "atoms_in_the_cell": {"As": 20, "Ge": 43, "Se": 34}, "structure": {"method": "A learned potential's quench, last relaxed in r²SCAN+rVV10 by our DFT code.", "cubic_cell_side_angstrom": 13.631, "positions_angstrom": {"As": [[7.28, 8.07, 1.61], [6.61, 5.83, 0.79], [12.52, 7.87, 12.9], [8.12, 11.77, 11.8], [10.45, 5.68, 2.43], [10.63, 11.58, 1.08], [12.16, 13.16, 11.14], [4.42, 12.07, 13.53], [3.45, 4.57, 3.53], [5.48, 2.71, 1.43], [2.03, 6.19, 4.73], [10.05, 7.97, 12.64], [6.12, 1.12, 13.29], [3.87, 12.67, 2.26], [8.78, 1.88, 10.41], [8.16, 11.34, 0.6], [6.38, 6.65, 12.08], [5.05, 0.06, 9.84], [8.63, 8.15, 5.69], [8.81, 5.97, 11.83]], "Ge": [[8.53, 1.29, 7.85], [8.22, 5.8, 6.31], [12.37, 0.61, 8.88], [2.5, 13.22, 12.54], [5.28, 0.81, 4.93], [7.87, 0.12, 1.07], [7.41, 2.96, 12.2], [13.54, 5.2, 5.55], [1.61, 9.7, 3.11], [4.26, 8.33, 0.5], [3.97, 3.79, 13.4], [2.38, 4.99, 1.32], [5.93, 11.97, 8.14], [3.65, 7.44, 7.94], [11.9, 3.55, 4.43], [10.97, 3.01, 9.85], [11.89, 10.79, 10.51], [12.66, 6.24, 1.45], [10.14, 12.28, 3.41], [12.77, 5.81, 11.52], [4.48, 1.84, 8.31], [1.61, 3.99, 9.6], [9.61, 9.98, 11.05], [2.6, 13.4, 10.09], [4.52, 7.5, 4.24], [9.79, 13.61, 11.66], [13.61, 12.02, 5.45], [0.35, 5.47, 8.01], [6.45, 9.37, 8.12], [8.77, 4.41, 0.24], [13.57, 12.24, 7.94], [10.73, 0.48, 6.38], [4.08, 4.05, 9.32], [1.09, 1.58, 9.21], [1.48, 12.01, 2.13], [5.48, 4.4, 11.41], [0.54, 7.42, 3.12], [7.5, 0.23, 3.6], [3.45, 1.43, 1.91], [9.65, 7.79, 1.45], [9.73, 5.16, 9.61], [6.99, 7.41, 3.95], [10.56, 6.84, 4.68]], "Se": [[1.99, 7.24, 0.69], [6.34, 2.19, 6.77], [0.02, 9.46, 11.28], [10.05, 0.89, 0.26], [2.26, 1.91, 13.34], [11.99, 6.52, 9.3], [2.23, 2.46, 3.68], [7.16, 4.98, 4.37], [11.67, 3.77, 12.12], [0.18, 13.44, 3.55], [2.37, 1.64, 7.12], [9.85, 1.05, 3.87], [4.45, 5.3, 7.3], [12.03, 10.41, 8.16], [0.15, 4.11, 1.53], [7.97, 11.51, 4.01], [7.55, 5.39, 8.54], [1.99, 11.43, 8.94], [11.06, 9.46, 2.36], [11.24, 11.42, 5.35], [1.57, 10.3, 5.4], [4.05, 9.48, 2.8], [3.05, 10.14, 13.01], [8.71, 8.79, 9.3], [4.37, 8.89, 6.22], [12.75, 7.6, 5.37], [10.47, 4.93, 6.27], [1.47, 5.37, 11.52], [0.48, 12.6, 0.06], [4.73, 8.5, 9.72], [12.7, 1.93, 6.07], [5.01, 12.27, 5.93], [1.32, 7.66, 8.25], [8.28, 12.54, 8.12]]}}, "density": {"method": "The volume that VASP's r²SCAN+rVV10 gave after the learned potential's quench.", "known_error": "It was about 4% under the measured density in 32 chalcogenide glasses and films.", "g_per_cm3": 4.79}, "thermal_conductivity": {"method": "Calculated by the harmonic theory of Allen and Feldman, in r²SCAN+rVV10 without spin, by our plane-wave PAW DFT code. That relaxed the cell's atoms again at its volume, to 0.003 eV/Å, and found its force constants by perturbation theory, at 300 eV and Γ. They were interpolated to 4×4×4 wavevectors, with the long-ranged forces of the Born charges. A mode's diffusivity sums its couplings to the others by the heat flux, and we gave that sum's delta function a Gaussian's standard deviation of 0.47 meV, which is four spacings of the lower half of the modes. The modes have Bose–Einstein statistics, and the structure is frozen at every temperature. Anharmonicity, the long free paths of sound waves, any electrons' heat and a film's interfaces are left out.", "known_error": "It usually reads low, and it failed its check on changes. For about 35 chalcogenide glasses and films at room temperature, it gave a median of about 0.75 of the measured value, and 0.6 to 1.15 for eight in ten. Most bulk selenides read about 0.7, as did Ge₂Sb₂Te₅, the best-measured film, while one laboratory's films and two Te-rich glasses mostly read high. It followed the changes among bulk Ge–Ga–Se glasses, but among like tellurides it did worse than assuming none. Other temperatures are unchecked, and many such glasses soften or crystallise below 600 K.", "at_300_k_w_per_m_k": 0.211, "along_x_y_and_z_at_300_k_w_per_m_k": [0.208, 0.204, 0.22], "by_temperature_w_per_m_k": {"100 K": 0.185, "150 K": 0.2, "200 K": 0.206, "250 K": 0.209, "300 K": 0.211, "400 K": 0.212, "500 K": 0.213, "600 K": 0.214}}, "dielectric_response": {"method": "Perturbation theory in r²SCAN+rVV10 by our DFT code, on one shifted k-point, with the ions' part from the harmonic modes at Γ. One soft mode can dominate that part in a cell.", "known_error": "These weren't checked against measurements, and defect levels in a quenched cell's gap can inflate them. In 99 chalcogenide cells the electronic constant was a median 6% above that of a method in VASP, and the static one 9%. In this cell, the program warned that the k-points may be too few for this response.", "electronic_dielectric_constant": 14.7, "static_dielectric_constant": 22.1, "mean_born_charges_e": {"As": -0.39, "Ge": 1.72, "Se": -1.95}}, "run_times": ["r²SCAN+rVV10 relaxation, perturbation theory with a field and Allen–Feldman sums in our DFT code (97 atoms): 854 s on 16 vCPUs (AMD EPYC)."]}